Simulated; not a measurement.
{"formula": "PbPtNpO6", "space_group": "P-31c", "property": "refractive index and optical absorption", "method": {"name": "r²SCAN by independent particles, moved to HSE06's gap, without excitons, local fields, phonons or spin–orbit coupling", "program": "dft", "known_error": "We have no test on magnets, and in our tests on 54 other crystals with direct gaps over 1.2 eV, it missed the refractive index measured below the gap by 3% on average."}, "notes": ["Spin–orbit coupling, which is left out, splits a partly filled f shell, and may change the gap and this spectrum markedly.", "The onsets share the error of HSE06's gap. We have no test on such magnets, and in our tests on four magnetic dioxides of actinides HSE06 missed the measured gap by 0.3 eV on average.", "The remaining notes are on the crystal's structure and ground state.", "A partly filled 5f shell has several states in r²SCAN, and a calculation can end in one that is up to 0.1 eV per atom above the lowest, with another gap and another ranking of the magnetic orders.", "The ground state's moments on neptunium are the spins alone, without the orbital moments that spin–orbit coupling brings. The real moments on neptunium, and their order, may be quite different, or they may vanish.", "r²SCAN puts the filled 5f levels of neptunium too high and the empty ones too low, so the real gap may be much wider than r²SCAN's, as it was by 1.5 to 2 eV in our tests of three dioxides.", "With spin–orbit coupling a gap in r²SCAN is usually too narrow, so it needn't be nearer the real one than the gap without.", "r²SCAN can choose the wrong magnetic order, or give one to a crystal that really has none."], "caution": "The crystal's structure or ground state is in some doubt; see the notes after the results.", "structure": {"cell": {"a": 5.329, "c": 11.079}, "sites": [["Pb", "2b", 0, 0, 0], ["Pt", "2c", "1/3", "2/3", 0.25], ["Np", "2d", "2/3", "1/3", 0.25], ["O", "12i", 0.0087, 0.3637, 0.1479]], "relaxed_in": "r²SCAN", "starting_structure": "a calculated one from the Alexandria database"}, "values": {"refractive_index_at_long_wavelengths": 2.44, "electronic_permittivity": 5.93, "refractive_index_at_589_nm": 2.61, "refractive_index_at_589_nm_by_polarisation": {"across c": 2.67, "along c": 2.47}, "birefringence_at_long_wavelengths": 0.162, "birefringence_at_589_nm": 0.197, "abbe_number": 9.1, "onset_of_direct_absorption_at_1_per_μm_eV": 2.88, "onset_above_band_gap_eV": 0.17, "onset_of_direct_absorption_at_10_per_μm_eV": 3.12, "direct_absorption_at_589_nm_per_μm": 0, "efficiency_of_an_ideal_solar_cell_0.5_μm_thick_by_direct_absorption_percent": 5.8}, "ground_state": {"method": "r²SCAN", "program": "dft", "energy_above_hull_meV_per_atom": 54, "magnetic_order": "antiferromagnetic", "kind_of_order_is_decided_in_this_method": false}, "notes_on_the_results": {"notes": ["Every transition is moved up by 1.07 eV, which makes the least direct gap 2.84 eV, as in HSE06. The band gap in HSE06 is 2.70 eV, and without phonons nothing is absorbed between the two.", "The transition across r²SCAN's least direct gap, at M, is weak: its Kane energy 2|p|²/m is 0.02 eV, as a mean over polarisations (0.03 across c and 0.01 along c). The first transition at that point whose mean Kane energy is 1 eV or more lies 2.71 eV higher.", "The polarisations' onsets lie close together: their spread, from where one reaches 1 per μm to where all do, is 0.02 eV.", "Up to 10 eV, the mean ε₂, smoothed by 0.1 eV, has peaks of 6.2 at 4.7 eV, 7.0 at 7.1 eV and 5.0 at 8.7 eV.", "Sunlight (AM1.5G) offers 4.0 mA/cm² above the band gap of 2.70 eV, of which a film 500 nm thick on a mirror, with no reflection at its front, absorbs 2.6 by direct transitions. With only the radiative loss of a perfect absorber with that gap, a film's efficiency would be 5.8%.", "In a magnet one shift for all transitions is crude, and those within an ion's own shell, which colour many such crystals, are missing. With Pb and Np, spin–orbit coupling could lower the edge by anything from almost nothing to about 1.2 eV, and no value from this spectrum is corrected for that. If p, d or f levels of Pb, Pt and Np form a band edge, spin–orbit coupling mixes them, which can brighten a weak or forbidden transition, though not one that parity forbids. r²SCAN misplaces the f levels of Np, so the transitions from or to them are unreliable.", "The remaining notes are on the crystal's structure and ground state.", "The magnetic order is undecided, since the lowest states are too close to rank with confidence.", "The gap depends on the order: in r²SCAN and on the same k-points, another state, with a net moment of 1.0 μB per formula unit, has a gap that is 0.08 eV narrower."]}, "run_times": {"this_property": ["HSE06 single point with band energies, 2 runs (18 atoms, 32 k-points, bands at 1 k-point, spin-polarised): 1.7 to 2.8 min each on 16 vCPUs (Intel Xeon).", "PBEsol+U single point, 2 runs (18 atoms, 12 k-points, spin-polarised): 22 to 23 s each on 4 vCPUs (Intel Xeon).", "PBEsol+U search for the lowest filling of the orbitals (18 atoms, 12 k-points, spin-polarised, light settings): 58 s on 4 vCPUs (Intel Xeon).", "r²SCAN single point with independent-particle optics, 2 runs (18 atoms, 196 k-points, spin-polarised): 31 s (1 k-point for the optics, 61 empty bands) and 13 min (92 empty bands, k·p interpolation between the k-points) on 16 vCPUs.", "Together these used 4.9 vCPU-hours."]}}